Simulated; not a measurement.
{"formula": "Sr2MnPt4Sb3", "space_group": "P-4m2", "property": "Bader charges", "method": {"name": "r²SCAN, with Bader's analysis of the density", "program": "our DFT code", "known_error": "In our tests on over 100 crystals, our DFT code's and VASP's mean charges of an element differed by 0.01 e in the median, and by about 0.3 e at most, in perchlorates, where our DFT code's match a calculation with all the electrons."}, "notes": ["Sites are numbered by element in the order of the structure's list, and are given only where an element's atoms differ by 0.05 e or more.", "A Bader charge is not an oxidation state: in a salt it's usually smaller, and in an alloy it also counts how the atoms share the space.", "Our own script averages the atoms' charges, and gives any maximum of the density on a bond between two like atoms of a non-metal or metalloid to those atoms.", "Electrons between the atoms, as in an electride, count as an atom's unless the density has a maximum there.", "The values leave out spin–orbit coupling.", "The remaining notes are on the crystal's structure and ground state.", "r²SCAN can give a metal moments that are too large, or that the real one lacks, and can choose the wrong order."], "values": {"mean_charges_e": {"Sr": 1.44, "Mn": 0.83, "Pt": -1.15, "Sb": 0.3}, "charges_of_unlike_sites_e": {"Pt1": -0.9, "Pt2": -0.91, "Pt3": -1.4, "Sb1": 0.24, "Sb2": 0.33}, "mean_basin_volumes_Å3": {"Sr": 18.8, "Mn": 14.4, "Pt": 26.2, "Sb": 22.7}}, "structure": {"cell": {"a": 4.604, "c": 10.613}, "sites": [["Sr", "2g", 0, 0.5, 0.2549], ["Mn", "1a", 0, 0, 0], ["Pt", "1c", 0.5, 0.5, 0.5], ["Pt", "1d", 0, 0, 0.5], ["Pt", "2g", 0, 0.5, 0.8778], ["Sb", "1b", 0.5, 0.5, 0], ["Sb", "2g", 0, 0.5, 0.6299]], "relaxed_in": "r²SCAN", "starting_structure": "a calculated one from the Alexandria database"}, "ground_state": {"method": "r²SCAN", "program": "our DFT code", "energy_above_hull_meV_per_atom": 44, "magnetic_order": "antiferromagnetic"}, "run_times": {"this_property": ["Our DFT code, r²SCAN single point with Bader charges (20 atoms, 192 k-points, spin-polarised): 86 s on 16 vCPUs (Intel Xeon)."]}}